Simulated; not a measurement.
{"material": "amorphous Ge₁₉As₁₇S₃₃Se₃₁", "family": "infrared chalcogenide glasses", "design": {"base": "S", "second": "Ge", "second_percent": 19, "third": "Se", "third_percent": 31, "fourth": "As", "fourth_percent": 17}, "nominal_atomic_percent": {"As": 17.0, "Ge": 19.0, "S": 33.0, "Se": 31.0}, "method": "One cell of this glass, which learned potentials quenched from the melt and DFT then relaxed. One cell's values scatter about the glass's. The melts were cooled under a load, which was chosen to bring six trial glasses near their measured densities. So fast a quench leaves more disorder than a real glass has, and the composition may really crystallise or unmix. VASP then calculated the cells in r²SCAN+rVV10 at one k-point, without spin. A cell counts as relaxed if no force is over 0.15 eV/Å. A learned potential proposes how the ions follow a strain or a field, and directions in which it slides are pinned. That can leave one cell's modulus a fifth too high. The moduli are Voigt's averages, an upper bound. Neighbours are counted within 0.4 Å of the sum of their covalent radii but not across four-membered rings, and their means are over the atoms. The mean bond length averages each kind of bond's median. The formation energy is from the elements' crystals and molecules, whose runs had their own cutoff and k-meshes, with no correction. The electrons' responses are plain r²SCAN's. The spectrum is of independent electrons on a finer mesh, with the empty bands raised by HSE06's shift. Tauc's line is fitted where α is 100,000 to 400,000 per cm. The index is at 1550 nm, from that spectrum alone. The index leaves out the defects' absorption, below the Tauc gap or under 0.25 eV in r²SCAN. A nearly gapless cell's index can be a fifth from the others'.", "check_against_measurements": {"summary": "Against measurements on chalcogenide films and glasses, this method's mean error, and its root-mean-square error in a change, were: density 3% low and 4% (32 cases, and 1 with no value); Young's modulus 14% low and 20% (32 cases); index 7% high and 11% (18 cases); dielectric constant κ 4% high and 24% (8 cases, and 2 with no value); Tauc gap 22% low and 29% (27 cases). Over amorphous materials of all sorts, they were 1% high and 2% for 50 bond lengths, and 1% high and 13% for 53 coordination numbers. Between like materials the Tauc gap did no better than predicting no change. There were too few cases to judge dielectric constant κ. No formation energy or thermal conductivity was compared.", "properties": {"density": {"bar": "met", "least_change_taken_as_resolved": "10%"}, "Young's modulus": {"bar": "missed, with an error in a change of 20%, against a bar of 13% and 44% for predicting no change", "least_change_taken_as_resolved": "22%"}, "refractive index": {"bar": "missed, with an error in a change of 11%, against a bar of 3.5% and 22% for predicting no change", "least_change_taken_as_resolved": "13%"}, "mean bond length": {"bar": "missed, with an error in a change of 2.7% among films, against a bar of 2% and 22% for predicting no change", "least_change_taken_as_resolved": "4%"}, "mean coordination number": {"bar": "missed, with an error in a change of 13% (15% among films), against a bar of 10% and 69% for predicting no change", "least_change_taken_as_resolved": "17%"}}, "failed": {"Tauc gap, between like materials": "an error in a change of 29%, against a bar of 9% and 24% for predicting no change"}}, "atoms_in_the_cell": {"As": 16, "Ge": 18, "S": 32, "Se": 30}, "density_g_per_cm3": 3.489, "youngs_modulus_gpa": 13.949, "mean_coordination": 2.542, "mean_bond_length_angstrom": 2.321, "formation_energy_ev_per_atom": -0.158, "bulk_modulus_gpa": 10.008, "shear_modulus_gpa": 5.502, "failures": [], "structure_from_the_learned_potential": {"cubic_cell_side_angstrom": 14.071, "positions_angstrom": {"As": [[1.236, 11.059, 7.3], [10.08, 11.615, 9.069], [13.785, 8.47, 11.174], [7.203, 7.065, 0.158], [11.612, 10.44, 0.737], [3.27, 8.832, 5.853], [8.364, 7.48, 9.242], [7.392, 8.937, 6.11], [13.878, 6.357, 5.981], [4.385, 0.479, 3.561], [12.017, 11.784, 6.344], [3.575, 6.973, 9.136], [5.433, 1.18, 9.826], [0.75, 13.955, 5.964], [7.341, 12.74, 1.709], [5.239, 3.949, 3.907]], "Ge": [[3.743, 4.189, 0.368], [5.114, 11.842, 10.545], [6.778, 9.572, 11.759], [9.844, 1.13, 10.279], [11.321, 5.257, 3.698], [2.522, 0.903, 0.695], [8.642, 3.522, 5.003], [1.311, 6.299, 13.314], [12.806, 8.635, 3.676], [9.864, 2.348, 13.475], [10.955, 1.971, 2.845], [2.697, 3.887, 11.022], [9.705, 4.605, 10.696], [2.926, 14.025, 12.054], [7.579, 3.115, 8.382], [11.77, 13.629, 0.542], [7.52, 9.089, 2.506], [5.757, 11.741, 5.057]], "S": [[4.349, 13.424, 5.52], [1.788, 8.033, 12.028], [4.488, 4.181, 12.288], [8.422, 1.043, 8.558], [5.617, 8.35, 13.195], [11.344, 7.261, 2.742], [13.118, 11.943, 14.018], [9.073, 5.184, 3.626], [12.621, 13.948, 6.443], [3.013, 11.945, 11.337], [7.518, 4.242, 10.298], [8.512, 1.252, 12.096], [8.826, 8.566, 0.757], [4.421, 0.583, 13.573], [1.069, 0.245, 13.18], [10.349, 6.393, 9.522], [12.37, 7.13, 12.385], [6.325, 10.813, 1.537], [0.742, 6.096, 3.87], [12.917, 8.41, 5.872], [8.463, 4.56, 6.971], [6.741, 11.002, 6.893], [8.746, 9.482, 4.321], [9.185, 8.78, 7.551], [2.968, 6.24, 0.735], [6.794, 2.413, 4.478], [3.438, 10.485, 7.369], [12.114, 4.959, 5.751], [2.017, 3.011, 1.114], [12.213, 0.121, 2.65], [12.184, 3.747, 2.277], [5.28, 13.258, 8.826]], "Se": [[6.152, 7.179, 2.351], [0.988, 8.126, 3.051], [12.25, 10.718, 8.569], [12.02, 10.774, 3.11], [11.302, 13.395, 10.223], [3.415, 2.498, 4.473], [1.554, 13.269, 8.142], [5.384, 2.452, 7.82], [2.862, 1.517, 10.177], [4.619, 7.093, 6.946], [5.719, 3.623, 1.492], [1.531, 8.189, 8.482], [5.393, 9.627, 9.825], [2.793, 4.712, 8.812], [9.884, 4.704, 13.081], [10.294, 1.851, 5.109], [4.708, 9.819, 4.083], [13.845, 6.93, 9.322], [11.224, 3.01, 9.882], [7.627, 12.916, 4.011], [0.666, 4.32, 12.099], [1.033, 11.755, 4.991], [13.377, 6.973, 0.282], [12.056, 1.46, 13.228], [2.366, 13.59, 2.571], [9.758, 12.401, 6.81], [9.83, 12.145, 0.411], [8.964, 1.844, 1.531], [8.919, 8.722, 11.282], [6.826, 11.944, 12.169]]}}, "structure_relaxed_by_dft": {"cubic_cell_side_angstrom": 14.109, "positions_angstrom": {"As": [[1.248, 11.105, 7.357], [10.093, 11.69, 9.042], [13.805, 8.377, 11.267], [7.431, 7.247, 0.238], [11.683, 10.603, 0.636], [3.37, 8.796, 6.036], [8.379, 7.512, 9.277], [7.377, 8.924, 6.146], [13.869, 6.476, 5.917], [4.55, 0.222, 3.309], [12.037, 11.775, 6.287], [3.513, 6.966, 9.325], [5.477, 1.164, 9.823], [0.799, 13.936, 5.765], [6.5, 13.111, 2.088], [5.374, 4.21, 4.16]], "Ge": [[3.878, 4.164, 0.468], [5.115, 11.852, 10.568], [6.789, 9.578, 11.8], [9.847, 1.11, 10.297], [11.291, 5.3, 3.665], [2.645, 0.794, 0.644], [8.673, 3.39, 4.963], [1.245, 6.091, 13.432], [12.711, 8.735, 3.622], [9.92, 2.307, 13.479], [11.091, 1.991, 2.785], [2.761, 3.822, 11.121], [9.66, 4.582, 10.719], [2.914, 14.063, 11.985], [7.592, 3.083, 8.343], [11.941, 13.707, 0.478], [7.362, 9.38, 2.542], [5.885, 11.762, 5.202]], "S": [[4.424, 13.456, 5.361], [1.727, 7.841, 12.122], [4.531, 4.176, 12.377], [8.356, 0.981, 8.621], [5.712, 8.257, 13.209], [11.234, 7.318, 2.732], [13.346, 12.033, 14.107], [9.053, 5.127, 3.632], [12.72, 13.918, 6.362], [2.968, 11.982, 11.267], [7.487, 4.201, 10.279], [8.533, 1.213, 12.121], [8.749, 9.036, 0.791], [4.489, 0.565, 13.433], [1.102, 0.326, 13.165], [10.336, 6.376, 9.552], [12.356, 6.959, 12.383], [5.895, 10.945, 1.717], [0.662, 6.266, 3.776], [12.852, 8.493, 5.838], [8.599, 4.455, 6.955], [6.784, 10.968, 7.057], [8.693, 9.501, 4.366], [9.229, 8.707, 7.537], [2.879, 6.139, 0.836], [6.784, 2.367, 4.536], [3.447, 10.542, 7.469], [12.162, 5.005, 5.697], [2.293, 2.842, 1.362], [12.509, 0.279, 2.542], [12.204, 3.84, 2.218], [5.294, 13.274, 8.839]], "Se": [[6.258, 7.3, 2.357], [0.871, 8.315, 3.028], [12.247, 10.732, 8.545], [11.858, 10.844, 3.072], [11.363, 13.45, 10.144], [3.425, 3.338, 4.763], [1.667, 13.384, 7.976], [5.385, 2.419, 7.785], [2.898, 1.516, 10.119], [4.725, 7.131, 7.199], [5.906, 3.936, 1.515], [1.5, 8.225, 8.56], [5.363, 9.613, 9.895], [2.764, 4.729, 8.934], [9.824, 4.669, 13.099], [10.433, 1.814, 5.048], [4.77, 9.793, 4.273], [13.832, 6.942, 9.315], [11.198, 3.008, 9.883], [7.727, 12.779, 4.061], [0.738, 4.054, 12.285], [1.04, 11.653, 4.992], [13.275, 6.721, 0.254], [12.127, 1.501, 13.157], [2.608, 13.241, 2.29], [9.812, 12.483, 6.772], [9.998, 12.334, 0.433], [9.086, 1.752, 1.51], [8.958, 8.795, 11.286], [6.758, 11.942, 12.261]]}}, "run_times": ["melt and quench on a learned NEP in LAMMPS, and an anneal on PET-MAD-S 1.6, 6 runs (96 to 104 atoms): 1,356 to 1,738 s each on 4 vCPUs (AMD EPYC).", "r²SCAN+rVV10 relaxation in VASP, 6 runs (96 to 104 atoms): 389 to 1,231 s each on 16 vCPUs (AMD EPYC, Intel Xeon).", "r²SCAN response to a field in VASP, 4 runs (96 to 104 atoms): 841 to 5,105 s each on 16 vCPUs (AMD EPYC, Intel Xeon).", "r²SCAN+rVV10 force constants in VASP, 4 runs (96 to 104 atoms): 438 to 1,805 s each on 16 vCPUs (AMD EPYC, Intel Xeon).", "r²SCAN+rVV10 elastic constants in VASP, 6 runs (96 to 104 atoms): 762 to 1,788 s each on 16 vCPUs (AMD EPYC, Intel Xeon).", "HSE06 levels in VASP, 4 runs (96 to 104 atoms): 147 to 250 s each on 16 vCPUs (AMD EPYC).", "r²SCAN optical spectrum in VASP, 4 runs (96 to 104 atoms): 627 to 1,286 s each on 16 vCPUs (AMD EPYC)."]}